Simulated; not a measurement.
{"material": "HfO2 with La on 6.25% of the cation sites and H on 3.12% of the anion sites, stress-free", "wanted": "its permittivity, stiffness and piezoelectric constants", "series": ["HfO2 with 2 La on cation sites and 2 X on anion sites, in a cell of 32 formula units, stress-free: the element X changes", "Fluorite oxides with 2 La on cation sites and 2 H on anion sites, in a cell of 32 formula units, stress-free: the host changes", "HfO2 with 2 X on cation sites and 2 H on anion sites, in a cell of 32 formula units, stress-free: the element X changes", "HfO2 with n La on cation sites and n H on anion sites, in a cell of 32 formula units, stress-free: the number n changes"], "method": "Plane-wave PAW DFT in our DFT code, at 0 K, in a neutral periodic cell of 32 formula units, Hf30La2O62H2, with a smooth cutoff centred at 570 eV (510 in HSE06). Structures were searched with the learned potential PET-MAD, and relaxed on the forces of r²SCAN+rVV10. The cations are in one fixed quasi-random arrangement. Vacancies and guest anions are on the lowest sites that a search of each stress-free phase found. The search for the tetragonal phase leans against forms in which Hf and Zr lose their eighth bond, so such a form can lie lower. The cell's edges are relaxed and its angles held, but for the monoclinic one. Values in r²SCAN, PBEsol, LDA and HSE06 are each relaxed again in that functional, on its own lattice. Gaps are between the last filled and the first empty level on four k-points that include Γ, after a search for lower electronic states. Optical permittivities and Born charges are by perturbation theory, on k-points that our DFT code refines. The ions' harmonic response, the stiffness and the Berry phases are by finite differences on the k-point (¼, ¼, ¼), and in HSE06 on those four points.", "definitions": "Permittivities are relative and at fixed strain, stiffnesses are at fixed field, and piezoelectric constants are the proper ones. All are those of one domain, with no part from moving walls, hopping defects or a change of phase. Axes 1, 2 and 3 are x, y and z, which lie along or near each cell's a, b and c. In the polar phase a is the long axis, and c points along the polarisation as counted from the fluorite structure. The tetragonal phase has a cell like the fluorite's, and its fourfold axis is that of its largest shift, which is usually a. d33f is along c, with the plane across it clamped. A mean is a third of the trace. The effective polar frequency is that at which one vibration with all the Born charges' strength would give the ions' part of the permittivity. The shifts are means along axis 3, for a field or a strain along it, and linearity is tested only there. Coordinations are Hoppe's effective ones.", "known_errors": ["Mean errors of r²SCAN+rVV10 against measurements at room temperature, with marks that were set beforehand: monoclinic and polar fluorites' static permittivity, 17% on 4 values (mark 25%); bulk yttria-stabilised zirconia's static permittivity, 21% on 4 values (mark 20%) and 44% on 1 change with doping, which misses; doped tetragonal and cubic films' static permittivity, 41% on 6 values (mark 25%), which misses; yttria-stabilised zirconia's optical permittivity, 9% on 1 value (mark 10%).", "For HfO2 and its alloys alone, the sizes were off by these amounts: static permittivity −31 to +145% (8 values).", "For ZrO2 and its alloys alone, the sizes were off by these amounts: static permittivity −11 to +27% (6 values); optical permittivity +9% (1 value).", "Laboratories differ by up to about half on these permittivities. Stiffnesses, piezoelectric constants, strained films and uncompensated vacancies weren't checked against measurements.", "Against denser k-meshes, in one or two doped cells, the semilocal permittivities, stiffnesses and e33 moved by 0.2% at most, and the shears' e by under 2%, but the one k-point splits tetragonal HfO2's two equal principal values by up to 6%.", "In 16 polar cells VASP, along our DFT code's patterns of shifts, differed on average by 2.9% in the ions' part of ε33, 3.7% in e33 and 0.6% in C33.", "In 3 doped hafnias, the standard deviation between two or three quasi-random arrangements was 0 to 2% in the monoclinic phase's mean static permittivity, 1 to 5% in the polar one's, 18 to 39% in the tetragonal one's and 7 to 43% in e33.", "In 5 doped zirconias, the standard deviation between two or three quasi-random arrangements was 0 to 1% in the monoclinic phase's mean static permittivity, 1 to 10% in the polar one's, 2 to 7% in the tetragonal one's and 3 to 32% in e33."], "doubts": ["Some of these results are doubtful; see the notes after them."], "phases": {"polar orthorhombic (Pca2₁)": {"mean_static_permittivity": {"r²SCAN+rVV10": 21.3, "r²SCAN": 22.0, "PBEsol": 22.6, "LDA": 21.4, "HSE06": 21.2}, "static_permittivity_11_22_33": {"r²SCAN+rVV10": [19.0, 22.6, 22.3], "r²SCAN": [19.5, 23.5, 23.0], "PBEsol": [20.1, 24.5, 23.2], "LDA": [19.2, 23.2, 21.9], "HSE06": [18.7, 22.5, 22.4]}, "mean_optical_permittivity": {"r²SCAN+rVV10": 4.74, "r²SCAN": 4.71, "PBEsol": 5.15, "LDA": 5.17, "HSE06": 4.42}, "e33_C_per_m2": {"r²SCAN+rVV10": -1.46, "r²SCAN": -1.34, "PBEsol": -1.38, "LDA": -1.52, "HSE06": -1.34}, "e31_C_per_m2": {"r²SCAN+rVV10": -1.62, "r²SCAN": -1.89, "PBEsol": -1.57, "LDA": -1.3, "HSE06": -1.92}, "e32_C_per_m2": {"r²SCAN+rVV10": -1.44, "r²SCAN": -1.45, "PBEsol": -1.37, "LDA": -1.34, "HSE06": -1.4}, "e15_C_per_m2": {"r²SCAN+rVV10": -0.26, "r²SCAN": -0.34, "PBEsol": -0.25, "LDA": -0.17, "HSE06": -0.35}, "e24_C_per_m2": {"r²SCAN+rVV10": 0.55, "r²SCAN": 0.54, "PBEsol": 0.59, "LDA": 0.62, "HSE06": 0.45}, "d33_pm_per_V": {"r²SCAN+rVV10": -2.4, "r²SCAN": -1.9, "PBEsol": -2.3, "LDA": -2.9, "HSE06": -1.9}, "d31_pm_per_V": {"r²SCAN+rVV10": -2.9, "r²SCAN": -4.2, "PBEsol": -3.0, "LDA": -1.6, "HSE06": -4.5}, "d32_pm_per_V": {"r²SCAN+rVV10": -1.8, "r²SCAN": -1.6, "PBEsol": -1.7, "LDA": -1.7, "HSE06": -1.4}, "d15_pm_per_V": {"r²SCAN+rVV10": -2.9, "r²SCAN": -4.0, "PBEsol": -3.0, "LDA": -1.8, "HSE06": -4.3}, "d24_pm_per_V": {"r²SCAN+rVV10": 5.8, "r²SCAN": 5.7, "PBEsol": 6.7, "LDA": 6.6, "HSE06": 4.7}, "d33f_pm_per_V": {"r²SCAN+rVV10": -3.92, "r²SCAN": -3.58, "PBEsol": -3.86, "LDA": -4.11, "HSE06": -3.53}, "C11_C22_C33_GPa": {"r²SCAN+rVV10": [373, 385, 377], "r²SCAN": [349, 384, 379], "PBEsol": [357, 370, 363], "LDA": [393, 388, 375], "HSE06": [342, 392, 385]}, "C23_C13_C12_GPa": {"r²SCAN+rVV10": [130, 111, 147], "r²SCAN": [128, 102, 137], "PBEsol": [127, 111, 143], "LDA": [136, 127, 162], "HSE06": [129, 98, 134]}, "C44_C55_C66_GPa": {"r²SCAN+rVV10": [95, 90, 126], "r²SCAN": [93, 83, 121], "PBEsol": [88, 83, 119], "LDA": [94, 92, 128], "HSE06": [96, 82, 121]}, "Hill_bulk_and_shear_moduli_GPa": {"r²SCAN+rVV10": [212, 111], "r²SCAN": [205, 108], "PBEsol": [206, 104], "LDA": [222, 110], "HSE06": [204, 108]}, "gap_eV": {"r²SCAN+rVV10": 4.67, "r²SCAN": 4.71, "PBEsol": 4.12, "LDA": 4.07, "HSE06": 5.82}, "lattice_constants_A": {"r²SCAN+rVV10": [5.257, 5.049, 5.081], "r²SCAN": [5.274, 5.061, 5.097], "PBEsol": [5.252, 5.048, 5.079], "LDA": [5.204, 5.008, 5.034], "HSE06": [5.273, 5.065, 5.099]}, "what_explains_them_in_r²SCAN+rVV10": {"volume_per_cation_site_A3": 33.71, "density_g_per_cm3": 10.2, "by_element": {"La": {"coordination": 7.0, "bond_A": 2.366, "bader_charge_e": 2.12, "mean_born_charge_e": 4.17, "shift_against_O_pm_per_MV_per_cm": 0.88, "shift_against_O_pm_per_percent_of_strain": -2.05}, "Hf": {"coordination": 6.7, "bond_A": 2.13, "bader_charge_e": 2.72, "mean_born_charge_e": 5.18, "shift_against_O_pm_per_MV_per_cm": 0.71, "shift_against_O_pm_per_percent_of_strain": -0.99}, "O": {"coordination": 3.4, "bond_A": 2.136, "bader_charge_e": -1.37, "mean_born_charge_e": -2.61}, "H": {"coordination": 2.8, "bond_A": 2.086, "bader_charge_e": -0.63, "mean_born_charge_e": -0.94, "shift_against_O_pm_per_MV_per_cm": -0.35, "shift_against_O_pm_per_percent_of_strain": 1.34}}, "largest_shear_stress_that_the_held_shape_leaves_GPa": 0.6, "anions'_mean_polar_shift_A": 0.28, "vacancies'_and_guest_anions'_sites": [{"what": "H", "bonded_sites": ["Hf", "Hf", "La"], "nearest_dopant_A": 2.0}, {"what": "H", "bonded_sites": ["Hf", "Hf", "La"], "nearest_dopant_A": 2.0}], "effective_polar_frequency_per_cm": 311, "ions'_part_of_the_permittivity_33": {"linear": 17.6, "between fields of ±1 MV/cm": 17.6}, "with_the_ions_clamped": {"e33_C_per_m2": 0.58, "C33_GPa": 432}, "ions'_part_of_e33_C_per_m2": {"linear": -2.04, "between strains of ±0.5%": -2.04}}}, "tetragonal (P4₂/nmc)": {"mean_static_permittivity": {"r²SCAN+rVV10": 41.2, "r²SCAN": 50.8, "PBEsol": 38.2, "LDA": 37.8, "HSE06": 34.4}, "static_permittivity's_principal_values": {"r²SCAN+rVV10": [21.3, 48.3, 54.0], "r²SCAN": [21.1, 52.4, 78.8], "PBEsol": [29.8, 39.6, 45.2], "LDA": [24.1, 42.0, 47.4], "HSE06": [28.0, 36.1, 39.1]}, "mean_optical_permittivity": {"r²SCAN+rVV10": 4.77, "r²SCAN": 4.74, "PBEsol": 5.19, "LDA": 5.24, "HSE06": 4.46}, "Hill_bulk_and_shear_moduli_GPa": {"r²SCAN+rVV10": [180, 47]}, "gap_eV": {"r²SCAN+rVV10": 4.56, "r²SCAN": 4.62, "PBEsol": 3.86, "LDA": 3.82, "HSE06": 5.48}, "lattice_constants_A": {"r²SCAN+rVV10": [5.184, 5.084, 5.104], "r²SCAN": [5.213, 5.097, 5.114], "PBEsol": [5.144, 5.091, 5.126], "LDA": [5.107, 5.039, 5.066], "HSE06": [5.161, 5.108, 5.144]}, "share_of_Hf_and_Zr_with_eight_bonds_of_those_that_vacancies_allow": {"r²SCAN+rVV10": 0.63, "r²SCAN": 0.6, "PBEsol": 0.47, "LDA": 0.7, "HSE06": 0.4}, "what_explains_them_in_r²SCAN+rVV10": {"volume_per_cation_site_A3": 33.63, "density_g_per_cm3": 10.225, "by_element": {"La": {"coordination": 7.8, "bond_A": 2.43, "bader_charge_e": 2.15, "mean_born_charge_e": 4.23, "shift_against_O_pm_per_MV_per_cm": 1.45}, "Hf": {"coordination": 6.7, "bond_A": 2.135, "bader_charge_e": 2.73, "mean_born_charge_e": 5.24, "shift_against_O_pm_per_MV_per_cm": 2.1}, "O": {"coordination": 3.3, "bond_A": 2.146, "bader_charge_e": -1.37, "mean_born_charge_e": -2.64}, "H": {"coordination": 2.4, "bond_A": 2.076, "bader_charge_e": -0.61, "mean_born_charge_e": -0.96, "shift_against_O_pm_per_MV_per_cm": 0.39}}, "largest_shear_stress_that_the_held_shape_leaves_GPa": 1.0, "anions'_mean_tetragonal_shift_along_a_b_c_A": [0.25, 0.03, 0.09], "vacancies'_and_guest_anions'_sites": [{"what": "H", "bonded_sites": ["Hf", "Hf", "Hf", "Hf"], "nearest_dopant_A": 4.2}, {"what": "H", "bonded_sites": ["Hf", "Hf", "Hf", "Hf"], "nearest_dopant_A": 4.3}], "effective_polar_frequency_per_cm": 211, "ions'_part_of_the_permittivity_33": {"linear": 49.1, "between fields of ±1 MV/cm": 50.1}}}, "monoclinic (P2₁/c)": {"mean_static_permittivity": {"r²SCAN+rVV10": 18.0, "r²SCAN": 18.4, "PBEsol": 18.9, "LDA": 18.1, "HSE06": 17.7}, "static_permittivity's_principal_values": {"r²SCAN+rVV10": [15.0, 18.8, 20.2], "r²SCAN": [15.4, 19.3, 20.6], "PBEsol": [15.7, 19.7, 21.3], "LDA": [15.0, 18.8, 20.4], "HSE06": [15.0, 18.4, 19.7]}, "mean_optical_permittivity": {"r²SCAN+rVV10": 4.61, "r²SCAN": 4.57, "PBEsol": 4.98, "LDA": 5.01, "HSE06": 4.28}, "Hill_bulk_and_shear_moduli_GPa": {"r²SCAN+rVV10": [174, 94]}, "gap_eV": {"r²SCAN+rVV10": 4.62, "r²SCAN": 4.63, "PBEsol": 4.03, "LDA": 4.0, "HSE06": 5.77}, "lattice_constants_A": {"r²SCAN+rVV10": [5.271, 5.12, 5.215], "r²SCAN": [5.311, 5.146, 5.212], "PBEsol": [5.285, 5.128, 5.205], "LDA": [5.224, 5.08, 5.171], "HSE06": [5.321, 5.158, 5.205]}, "what_explains_them_in_r²SCAN+rVV10": {"angles_deg": [90.0, 90.0, 98.6], "volume_per_cation_site_A3": 34.79, "density_g_per_cm3": 9.883, "by_element": {"La": {"coordination": 6.5, "bond_A": 2.33, "bader_charge_e": 2.12, "mean_born_charge_e": 4.18, "shift_against_O_pm_per_MV_per_cm": 0.62}, "Hf": {"coordination": 6.7, "bond_A": 2.126, "bader_charge_e": 2.71, "mean_born_charge_e": 5.12, "shift_against_O_pm_per_MV_per_cm": 0.53}, "O": {"coordination": 3.4, "bond_A": 2.134, "bader_charge_e": -1.36, "mean_born_charge_e": -2.58}, "H": {"coordination": 2.8, "bond_A": 2.061, "bader_charge_e": -0.63, "mean_born_charge_e": -0.93, "shift_against_O_pm_per_MV_per_cm": -0.05}}, "vacancies'_and_guest_anions'_sites": [{"what": "H", "bonded_sites": ["Hf", "Hf", "La"], "nearest_dopant_A": 2.1}, {"what": "H", "bonded_sites": ["Hf", "Hf", "La"], "nearest_dopant_A": 2.1}], "effective_polar_frequency_per_cm": 341, "ions'_part_of_the_permittivity_33": {"linear": 14.1, "between fields of ±1 MV/cm": 14.1}}}}, "changes": {"from": "HfO2, stress-free", "the polar phase's mean static permittivity": {"r²SCAN+rVV10": 0.4, "r²SCAN": 0.4, "PBEsol": 0.3, "LDA": 0.3, "HSE06": 0.4, "methods_agree_on_the_sign": "yes"}, "the polar phase's e33, in C/m²": {"r²SCAN+rVV10": -0.06, "r²SCAN": -0.07, "PBEsol": -0.04, "LDA": -0.05, "HSE06": -0.04, "methods_agree_on_the_sign": "yes"}, "the polar phase's d33 with its plane clamped, in pm/V": {"r²SCAN+rVV10": -0.5, "r²SCAN": -0.48, "PBEsol": -0.44, "LDA": -0.47, "HSE06": -0.42, "methods_agree_on_the_sign": "yes"}, "the tetragonal phase's mean static permittivity": {"r²SCAN+rVV10": -38.4, "r²SCAN": -71.3, "PBEsol": -47.2, "LDA": -18.4, "HSE06": -46.9, "methods_agree_on_the_sign": "yes"}, "the monoclinic phase's mean static permittivity": {"r²SCAN+rVV10": 0.7, "r²SCAN": 0.8, "PBEsol": 0.7, "LDA": 0.6, "HSE06": 0.7, "methods_agree_on_the_sign": "yes"}}, "r²SCAN+rVV10_structure_of_the_polar_phase": {"cell_A": [[10.513, 0.0, 0.0], [0.0, 10.098, 0.0], [0.0, 0.0, 10.162]], "fractional_positions": {"La": "0.9942 0.0050 0.9952; 0.7535 0.5023 0.7483", "Hf": "0.9846 0.9893 0.5003; 0.0187 0.7553 0.7475; 0.0178 0.7567 0.2480; 0.9847 0.4893 0.9996; 0.9846 0.4903 0.4969; 0.0140 0.2609 0.7454; 0.0159 0.2656 0.2581; 0.7638 0.9885 0.7434; 0.7676 0.9916 0.2524; 0.7348 0.7668 0.0082; 0.7352 0.7600 0.4946; 0.7673 0.4913 0.2479; 0.7307 0.2581 0.9996; 0.7329 0.2539 0.4970; 0.4813 0.9920 0.0021; 0.4822 0.9880 0.4999; 0.5098 0.7634 0.7525; 0.5159 0.7579 0.2490; 0.4851 0.4907 0.0037; 0.4858 0.4872 0.5021; 0.5140 0.2510 0.7491; 0.5168 0.2571 0.2510; 0.2625 0.9889 0.7524; 0.2664 0.9892 0.2530; 0.2359 0.7528 0.0000; 0.2334 0.7557 0.4998; 0.2677 0.4887 0.7485; 0.2689 0.4911 0.2534; 0.2390 0.2660 0.0017; 0.2352 0.2553 0.4995", "O": "0.8574 0.8489 0.8676; 0.8834 0.8488 0.6219; 0.8697 0.8548 0.3750; 0.8758 0.8456 0.1309; 0.9456 0.5911 0.8240; 0.8238 0.5922 0.5432; 0.9390 0.5832 0.3078; 0.8109 0.5848 0.0565; 0.8761 0.3378 0.8811; 0.8857 0.3499 0.6170; 0.8670 0.3531 0.3735; 0.8862 0.3557 0.1272; 0.9293 0.0858 0.7838; 0.8108 0.0796 0.5534; 0.9386 0.0882 0.3114; 0.8057 0.0960 0.0787; 0.6121 0.8933 0.8780; 0.6304 0.8865 0.6258; 0.6154 0.8920 0.3763; 0.6311 0.8987 0.1282; 0.5798 0.6463 0.5882; 0.6850 0.6618 0.3145; 0.5671 0.6608 0.0693; 0.6043 0.3803 0.8815; 0.6228 0.3774 0.6166; 0.6190 0.3952 0.3726; 0.6340 0.3940 0.1260; 0.6809 0.1539 0.8212; 0.5676 0.1479 0.5738; 0.6807 0.1588 0.3201; 0.5585 0.1606 0.0715; 0.3665 0.8543 0.8760; 0.3820 0.8531 0.6260; 0.3666 0.8522 0.3756; 0.3863 0.8567 0.1252; 0.4443 0.5875 0.8222; 0.3225 0.5896 0.5711; 0.4363 0.5895 0.3228; 0.3189 0.5878 0.0738; 0.3634 0.3553 0.8751; 0.3819 0.3510 0.6251; 0.3688 0.3542 0.3759; 0.3845 0.3551 0.1266; 0.4257 0.0890 0.8233; 0.3155 0.0880 0.5735; 0.4325 0.0890 0.3228; 0.3050 0.0891 0.0713; 0.1257 0.8794 0.8669; 0.1334 0.8938 0.6220; 0.1173 0.8931 0.3757; 0.1435 0.8818 0.1316; 0.1913 0.6539 0.8192; 0.0710 0.6555 0.5710; 0.1846 0.6568 0.3233; 0.0680 0.6572 0.0691; 0.1195 0.3920 0.8769; 0.1357 0.3915 0.6264; 0.1204 0.3949 0.3775; 0.1359 0.3934 0.1283; 0.1692 0.1481 0.8390; 0.0684 0.1599 0.5635; 0.1839 0.1604 0.3170", "H": "0.6709 0.6841 0.8385; 0.0740 0.1867 0.0878"}}, "notes_on_the_results": {"doubts": ["In every method the tetragonal cell has distorted with the cell's own period, and only 40 to 70% of the Hf and Zr that could have eight bonds keep them. That can halve its permittivity."]}, "run_times": ["one phase's search with PET-MAD, and its r²SCAN+rVV10 relaxations in our DFT code, 6 runs (96 atoms): 753 to 5,046 s each on 8 vCPUs (AMD EPYC, Intel Xeon).", "r²SCAN+rVV10 relaxations and responses to fields and strains, for 3 phases, in our DFT code (96 atoms): 3,557 s on 16 vCPUs (AMD EPYC).", "the phases relaxed again in r²SCAN, in our DFT code, with steps from PET-MAD (96 atoms): 553 s on 8 vCPUs (Intel Xeon).", "r²SCAN relaxations and responses to fields and strains, for 3 phases, in our DFT code (96 atoms): 3,591 s on 16 vCPUs (AMD EPYC 9755).", "the phases relaxed again in PBEsol, in our DFT code, with steps from PET-MAD (96 atoms): 346 s on 8 vCPUs (Intel Xeon).", "PBEsol relaxations and responses to fields and strains, for 3 phases, in our DFT code (96 atoms): 1,857 s on 16 vCPUs (Intel Xeon 6975P-C).", "the phases relaxed again in LDA, in our DFT code, with steps from PET-MAD (96 atoms): 452 s on 8 vCPUs (Intel Xeon).", "LDA relaxations and responses to fields and strains, for 3 phases, in our DFT code (96 atoms): 1,716 s on 16 vCPUs (Intel Xeon 6975P-C).", "HSE06 relaxations and responses to fields and strains, for 3 phases, in our DFT code (96 atoms): 521 s on one H100."]}